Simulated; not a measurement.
{"formula": "Ti2In5", "space_group": "P4/mbm", "property": "surface energy and work function", "of": {"face": "(3 1 0)", "termination": "In, with Ti at 0.40 Å beneath it as cut"}, "method": {"name": "r²SCAN on a slab", "program": "dft", "known_error": "In our r²SCAN tests on four faces of Fe and Ni, work functions were 0.25 to 1.0 eV too low, and Fe's mean surface energy matched measurement; other magnets' are untested."}, "notes": ["The slab was started in the crystal's magnetic order, and no other was tried at the face.", "The surface stress is rough: in our test on one face of a metal, it went from 0.8 to 1.9 N/m with the mesh and the thickness.", "The moments are sizes, for each element's outermost atoms, however deep those lie. Each is within a sphere whose radius is about 0.4 of its atom's shortest bond, so a change in that bond at the face changes the value by that alone.", "The cut parts a slightly buckled plane of atoms, and a face that ends in the whole plane can have very different values.", "The cut breaks 21.0 Ti–In (2.96 to 3.08 Å) and 12.6 In–In (3.01 to 3.25 Å) bonds per nm², for the two new faces together.", "The slab is bare and stoichiometric. A learned potential (PET-OMat) chose its cut and starting positions, from which r²SCAN relaxed it. A reconstruction may have been missed, and no other thickness was tried.", "The remaining notes are on the crystal's structure and ground state.", "r²SCAN can give a metal moments that are too large, or that the real one lacks, and can choose the wrong order."], "structure": {"cell": {"a": 10.026, "c": 3.004}, "sites": [["Ti", "4g", 0.1798, 0.6798, 0], ["In", "2c", 0, 0.5, 0.5], ["In", "8j", 0.064, 0.207, 0.5]], "relaxed_in": "r²SCAN", "starting_structure": "a measured one from the Crystallography Open Database", "slab": {"atoms": 56, "thickness_A": 12.7, "surface_cell": {"a": 3.0, "b": 31.7, "gamma": 90.0}}}, "values": {"surface_energy_J_per_m2": 1.05, "work_function_eV": 4.22, "tensile_surface_stress_averaged_over_directions_N_per_m": 1.3, "outer_atoms_move_out_from_slab_middle_A": {"In": 0.17}, "moment_within_spheres_of_topmost_atoms_μB": {"Ti": 1.24}, "their_moment_within_spheres_in_the_crystal_μB": {"Ti": 0.81}}, "ground_state": {"method": "r²SCAN", "program": "dft", "energy_above_hull_meV_per_atom": 0, "magnetic_order": "antiferromagnetic"}, "notes_on_the_results": {"notes": ["Another cut of this face gives 1.02 J/m²."]}, "run_times": {"this_property": ["The learned potential PET-OMat, first guess at the structure, which DFT may not use (14 atoms): 11 s on 4 vCPUs (AMD EPYC).", "The learned potential PET-OMat, screening and relaxations of candidate slabs, 3 runs (at most 96 atoms): from 45 s (1 face) to 2.0 min (9 faces) on 16 vCPUs (Intel Xeon), summing to 3.5 min.", "r²SCAN relaxation in a fixed cell, 6 runs (spin-polarised, cell with vacuum): from 4.2 min (28 atoms, 36 k-points, 3 steps) to 67 min (56 atoms, 24 k-points, 5 steps) on 16 vCPUs (AMD EPYC), summing to 3.0 h.", "r²SCAN single point, 2 runs (56 atoms, 36 k-points, spin-polarised, cell with vacuum): 10 to 12 min each on 32 vCPUs.", "r²SCAN single point, 8 runs (spin-polarised): from 2.0 min (14 atoms, 756 k-points) to 33 min (56 atoms, 54 k-points, cell with vacuum) on 16 vCPUs, summing to 70 min.", "Together these used 80 vCPU-hours.", "These runs were for 6 cuts of its faces together."]}}